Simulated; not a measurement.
{"formula": "AgHgInBr4", "space_group": "C2/m", "property": "orbital make-up of the electronic states", "method": {"name": "r²SCAN+rVV10, with Löwdin's projections of the states", "program": "our DFT code", "known_error": "In our tests on 61 crystals, our DFT code and VASP agreed within 0.05 eV on a centre and 1 point on a share nine times in ten, but another choice of orbitals often changes a share by 10 to 60% of itself, and typically moves a centre by 0.1 eV, or by 0.3 for an early metal's d and 0.7 for a metal's p."}, "notes": ["Our DFT code projects the states on free atoms' orbitals, made orthogonal by Löwdin's method, and our own script averages over energy, so counts and shares are approximate.", "A shell's centre is the mean energy of the middle 80% of its filled states, over all its element's atoms, and its marks are the means around their 10% and 90% points. Its count includes its share of the bonds, so a formally empty shell has one too.", "Energies are from the valence-band top, and states are counted down to −12 eV, or −17 for Hg 5d, In 5s, In 5p and Br 4p. A shell may have gaps between its marks, so its centre is a mean and needn't be a level. Weight in a distant band can pull a mark far out, and the centre too.", "The shares of the highest filled and the lowest empty state are means over any states that are degenerate with them. Those within 0.3 eV can differ, since a flatter band nearby can outweigh that state.", "These states are calculated without spin–orbit coupling, which would split Br 4p, Hg 5d and In 5p.", "The remaining notes are on the crystal's structure and ground state.", "r²SCAN+rVV10 puts Cu's and Ag's filled d levels too high, so such a compound's gap is typically 1 to 2 eV too narrow, and can close."], "caution": "Some of these results are doubtful; see the notes after them.", "values": {"filled_shells": {"Ag 4d": {"electrons_per_atom": 9.9, "centre_eV": -2.83, "lower_mark_eV": -4.1, "upper_mark_eV": -1.5}, "Hg 5d": {"electrons_per_atom": 10.0, "centre_eV": -5.55, "lower_mark_eV": -5.9, "upper_mark_eV": -4.8}, "In 5s": {"electrons_per_atom": 0.9, "centre_eV": -6.78, "lower_mark_eV": -15.0, "upper_mark_eV": -4.5}, "In 5p": {"electrons_per_atom": 1.5, "centre_eV": null, "lower_mark_eV": null, "upper_mark_eV": -2.3}, "Br 4p": {"electrons_per_atom": 5.4, "centre_eV": -2.39, "lower_mark_eV": -4.5, "upper_mark_eV": -1.1}}, "shares_within_0.3_eV_of_the_valence_band_top_percent": {"Br 4p": 35, "Ag 4d": 12, "In 5p": 1, "In 5s": 1, "the rest": 51}, "shares_within_0.3_eV_of_the_conduction_band_bottom_percent": {"In 5s": 35, "Br 4p": 30, "In 5p": 1, "the rest": 33}, "shares_of_the_highest_filled_state_percent": {"Br 4p": 33, "Ag 4d": 13, "In 5p": 1, "In 5s": 1, "the rest": 52}, "shares_of_the_lowest_empty_state_percent": {"In 5s": 36, "Br 4p": 28, "In 5p": 1, "the rest": 34}}, "structure": {"cell": {"a": 11.702, "b": 7.785, "c": 12.678, "beta": 131.48}, "sites": [["Ag", "4i", 0.1562, 0, 0.1066], ["Hg", "4i", 0.0343, 0, 0.8337], ["In", "4i", 0.2914, 0, 0.7046], ["Br", "4i", 0.2563, 0, 0.4873], ["Br", "4i", 0.5746, 0, 0.9097], ["Br", "8j", 0.3504, 0.2546, 0.2912]], "relaxed_in": "r²SCAN+rVV10", "starting_structure": "a calculated one from the Alexandria database"}, "ground_state": {"method": "r²SCAN+rVV10", "program": "our DFT code", "energy_above_hull_meV_per_atom": 78, "magnetic_order": "none"}, "notes_on_the_results": {"notes": ["Part of In 5p lies far down, among the s bands, which pull its lower mark down to −15.2 eV, and can pull its centre too, which comes out at −6.60 eV, so neither is given as a value.", "The rest of the states lies in shells that aren't named, such as most elements' outer s, or in no orbital, as between the atoms. At the valence-band top it is so large that the named shells are a poor description. Most metals' empty p shells aren't projected on, so their neighbours' counts and shares take in part of that weight.", "The remaining notes are on the crystal's structure and ground state.", "The crystal's relaxation moved far from the starting structure."]}, "run_times": {"this_property": ["Our DFT code, r²SCAN+rVV10 single point with density of states (14 atoms, 48 k-points, 486-point k-mesh for the density of states): 96 s on 16 vCPUs (Intel Xeon)."]}}